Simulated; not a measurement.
{"property": "hyperfine couplings of a paramagnetic defect, as ESR and ENDOR would see them", "host": "α-Al₂O₃", "formula": "Al2O3", "defect": "Y on a site of Al next to an interstitial O", "symbol": "Y_Al–O_i", "charge": -1, "spin_S": "1/2", "method": "Every coupling is calculated by DFT, and not measured, in the plane-wave PAW program VASP 6.6.1 (a patched build), with the tensors as in Szász, Hornos, Marsman and Gali (Phys. Rev. B 88, 075202). Each is under its method's name: the screened hybrid HSE06; DD-PBE0, an unscreened hybrid with a share of 1/ε∞ = 0.322 of exact exchange (with ε∞ from r²SCAN in our DFT code); the meta-GGA r²SCAN; or the GGA PBEsol. With less exact exchange a trapped carrier tends to spread further. The cell has 190 sites, on r²SCAN's lattice from our DFT code, with the Γ point alone, a cutoff of 400 eV and the PAW files Al_GW, O and Y_sv. The starting structure and the spin came from an earlier search over sites, shapes and spins, in r²SCAN and HSE06 in our DFT code. HSE06 relaxed it at that spin, aiming at forces under 0.05 eV/Å. Each method was then made self-consistent at that one structure and spin, from HSE06's orbitals. The contact term includes VASP's perturbative term for the core's polarisation at O, which VASP finds with a GGA's potential in every method. It leaves out the frozen core's polarisation at Al and Y. The calculation is scalar-relativistic, with no spin–orbit coupling, and so has no g shift and no orbital term. It has no vibrations either. Nuclear spins, moments and abundances are from EasySpin's table, after Stone (IAEA INDC(NDS)-0658 and 0650).", "lab_check": "For nuclei other than transition-metal guests' own, the method passed its check against 73 measured couplings of 45 centres: HSE06's median error in a coupling's size was 7%, with 65 within 30%. DD-PBE0's was 7%, r²SCAN's 10% and PBEsol's 19%. HSE06's median error in 16 measured quadrupole couplings' sizes was 8%, and 58 of 71 centres had the point group of their source's model. Signs weren't checked, and many of the measured values were read from abstracts or from others' tables. Another 8 measured centres have no finished calculation.", "known_error": "In tests in HSE06 on a few centres, the largest coupling of the atom with the most spin changed by up to 7% in a cell twice as large (5 centres, in SiC, AlN, Si₃N₄ and HfO₂), by up to 3% with a higher cutoff and finer grids (9 centres), and by under 1% when relaxed further (10). In the first two of those tests, weaker couplings changed by up to 11% and 6%. All of those were at the Γ point. For five more centres in smaller cells of InGaZnO₄, In₂O₃ and ZnO, three of them at a mean-value point, the higher cutoff and finer grids changed none by over 4%. In narrower gaps the spin reaches further, and the errors are larger: for Se⁺ in Si, in PBEsol, 512 sites on a mesh changed the nearest Si's coupling by about 20%, and a weaker one by over a factor of two. Each PAW file was tested on a few small radicals or free ions, against all-electron X2C in PySCF in the same functional, with the coupling's operator by our own code. Each isotope below has VASP's error in a for the worst test with s-like spin, and for the worst with pure p or d spin, whose a comes from polarisation alone, where there was such a test. Those errors are percentages of the all-electron HSE06 value, and a positive one lies on the side away from zero. With p or d spin, much of r²SCAN's and PBEsol's difference from HSE06 in a is this error in the core's treatment, so b and the atoms' spins compare the functionals more fairly. The field gradients weren't tested in that way. Quadrupole couplings of B, Zn, Ga, Ge and In may be somewhat off. Searching 61 defects again, with three times the random moves, found a lower state at 7 of their 183 stable charges (4%).", "definitions": "Couplings are for H = S·A·I, with the state's whole spin S, and include the sign of the isotope's magnetic moment. The isotropic part a is the contact term. The axial part b is half of the dipolar principal value of largest size, so an axial tensor has a + 2b along its axis and a − b across it. At g = 2, 28.0 MHz splits a line by 1 mT. Vzz is the electric field gradient's principal value of largest size, and η is |Vxx − Vyy|/|Vzz|. In the methods other than HSE06, b and Vzz are from the principal values whose axes lie nearest to HSE06's. An atom's spin is the net spin, in electrons, of all the space that is nearer to it than to any other atom, so a vacancy's is shared among its neighbours. The parts by angular momentum are those within its PAW sphere, which misses much of a diffuse orbital and can take in some of a neighbour's. Places are in Å from the defect's middle. They and the axes are in the Cartesian frame of the primitive cell below. A small v is a vacancy.", "notes": ["In the search this charge was never the lowest, at any Fermi level in the gap, so it would be seen only out of equilibrium, as after light or irradiation.", "The quadrupole coupling of Al may be somewhat too small, through its PAW file."], "structure_in_HSE06": {"in_words": "One Y lies on a 6-fold site of Al, with 7 O at 2.09 to 2.30 Å. One O lies between the sites, with 3 Al at 1.85 to 2.32 Å, 3 O at 1.86 to 2.40 Å and 1 Y at 2.18 Å. Those two atoms are 2.18 Å apart. Of the host's other atoms, these have drawn apart: O–Al from 1.97 to 2.69 Å.", "atoms_as_element_x_y_z_spin": ["Y 0.08 -0.49 0.97 0.01", "O -0.08 0.49 -0.97 0.43", "Al 0.08 -0.50 -2.53 -0.01", "Al 0.16 2.24 -0.39 -0.01", "O -1.21 1.02 -2.36 0.51", "O 0.96 -2.28 0.35 0.00", "O -1.95 -0.46 0.41 0.00", "O 1.31 1.17 0.57 0.03", "O -0.73 0.77 2.66 0.00", "O 1.62 -0.50 2.67 0.00", "O -0.65 -1.89 2.64 0.00", "Al -2.38 0.83 -0.95 -0.01", "O 1.84 -0.70 -1.76 0.00", "O 1.54 2.22 -1.78 0.00", "O -1.56 2.08 0.40 0.00"]}, "spin_on_all_atoms_by_element": {"HSE06": {"Al": -0.02, "O": 1.01, "Y": 0.01}, "DD-PBE0": {"Al": -0.03, "O": 1.01, "Y": 0.01}, "r²SCAN": {"Al": -0.02, "O": 1.01, "Y": 0.01}, "PBEsol": {"Al": -0.01, "O": 0.99, "Y": 0.02}}, "isotopes": {"¹⁷O": {"I": "5/2", "γ/2π_MHz/T": -5.774, "Q_barn": -0.0256, "natural_abundance_percent": 0.038, "tests_on_radicals": {"with s-like spin": {"all_electron_a_in_HSE06_MHz": -275, "VASP's_error_percent": {"HSE06": 3, "r²SCAN": 15, "PBEsol": 6}}, "with pure p spin": {"all_electron_a_in_HSE06_MHz": -58.8, "VASP's_error_percent": {"HSE06": 5, "r²SCAN": 69, "PBEsol": 19}}, "VASP's_error_in_b_in_HSE06_percent": 2}}, "⁸⁹Y": {"I": "1/2", "γ/2π_MHz/T": -2.095, "natural_abundance_percent": 100.0, "tests_on_radicals": {"with pure d spin": "none", "with s-like spin": {"all_electron_a_in_HSE06_MHz": -782, "VASP's_error_percent": {"HSE06": 3, "r²SCAN": 4, "PBEsol": 3}}, "VASP's_error_in_b_in_HSE06_percent": 8}}, "²⁷Al": {"I": "5/2", "γ/2π_MHz/T": 11.103, "Q_barn": 0.1466, "natural_abundance_percent": 100.0, "tests_on_radicals": {"with s-like spin": {"all_electron_a_in_HSE06_MHz": 640, "VASP's_error_percent": {"HSE06": -1, "r²SCAN": -5, "PBEsol": 0}}, "with pure p spin": {"all_electron_a_in_HSE06_MHz": -118, "VASP's_error_percent": {"HSE06": 4, "r²SCAN": 11, "PBEsol": -4}}, "VASP's_error_in_b_in_HSE06_percent": 0}}}, "about_the_shells": "No symmetry was imposed on the runs. The approximate point group has those of the crystal's operations that keep the nearby atoms within 0.07 Å (0.2 Å in a flexible network, if its bonds match), and the main spins and their couplings within 15%, in HSE06 or on a mesh if one was run. Spins and tensors are averaged over it, since the supercell and its k-point often have less symmetry than the defect. Where they split like nuclei by more than that, the group found is too low. A shell is the nuclei of one element that lie about as far from the defect's middle and whose principal values match within about 5% of the largest, by symmetry or by chance. Its values are their mean, and its place, neighbours and axis are those of one of them. Only the defect's own atoms, those with the most spin and the most strongly coupled are given, and none that lies nearly as close to the defect's image in the next cell. The values are for one frozen structure, whose spin can be gathered on fewer atoms than ESR finds. A real centre that hops or tunnels between like distortions shows their average, and one on another of the host's sites may differ.", "approximate_point_group": "C1", "shells": [{"nucleus": "¹⁷O", "count": 1, "role": "the defect's own", "place_Å": "-0.08 0.49 -0.97", "from_the_nearest_atom_with_the_most_spin_Å": 1.86, "neighbours": "2 Al at 1.85 Å, 1 O at 1.86 Å and 1 Y at 2.18 Å", "spin_on_each_atom": {"HSE06": 0.429, "DD-PBE0": 0.431, "r²SCAN": 0.425, "PBEsol": 0.414}, "spin_in_its_sphere_in_HSE06": {"s": 0.015, "p": 0.377}, "isotropic_a_MHz": {"HSE06": -105, "DD-PBE0": -111, "r²SCAN": -122, "PBEsol": -83.6}, "core's_part_of_a_in_HSE06_MHz": 63.2, "axial_b_MHz": {"HSE06": -75.6, "DD-PBE0": -76.3, "r²SCAN": -75.3, "PBEsol": -71.0}, "principal_values_in_HSE06_MHz": [-256, -29.2, -28.7], "axis_of_b_in_HSE06": "0.71 -0.23 0.66", "quadrupole_coupling_eQVzz/h_MHz": {"HSE06": -5.6, "DD-PBE0": -5.65, "r²SCAN": -5.51, "PBEsol": -5.18}, "η_in_HSE06": 0.64}, {"nucleus": "⁸⁹Y", "count": 1, "role": "the defect's own", "place_Å": "0.08 -0.49 0.97", "from_the_nearest_atom_with_the_most_spin_Å": 3.87, "neighbours": "7 O at 2.09 to 2.30 Å", "spin_on_each_atom": {"HSE06": 0.012, "DD-PBE0": 0.011, "r²SCAN": 0.013, "PBEsol": 0.015}, "spin_in_its_sphere_in_HSE06": {"s": 0.002, "p": 0.01, "d": 0.015, "f": 0.004}, "isotropic_a_MHz": {"HSE06": -9.46, "DD-PBE0": -9.56, "r²SCAN": -9.31, "PBEsol": -8.81}, "axial_b_MHz": {"HSE06": -2.24, "DD-PBE0": -2.22, "r²SCAN": -2.28, "PBEsol": -2.35}, "principal_values_in_HSE06_MHz": [-13.9, -7.39, -7.04], "axis_of_b_in_HSE06": "0.06 -0.28 0.96"}, {"nucleus": "¹⁷O", "count": 1, "role": "the one with the most spin in HSE06", "place_Å": "-1.21 1.02 -2.36", "neighbours": "3 Al at 1.84 to 2.00 Å and 1 O at 1.86 Å", "spin_on_each_atom": {"HSE06": 0.513, "DD-PBE0": 0.523, "r²SCAN": 0.5, "PBEsol": 0.476}, "spin_in_its_sphere_in_HSE06": {"s": 0.011, "p": 0.453}, "isotropic_a_MHz": {"HSE06": -63.4, "DD-PBE0": -68.6, "r²SCAN": -90.2, "PBEsol": -45.7}, "core's_part_of_a_in_HSE06_MHz": 76.9, "axial_b_MHz": {"HSE06": -90.5, "DD-PBE0": -92.4, "r²SCAN": -88.6, "PBEsol": -81.9}, "principal_values_in_HSE06_MHz": [-244, 27.4, 26.8], "axis_of_b_in_HSE06": "0.57 -0.27 0.77", "quadrupole_coupling_eQVzz/h_MHz": {"HSE06": -6.18, "DD-PBE0": -6.41, "r²SCAN": -5.89, "PBEsol": -5.28}, "η_in_HSE06": 0.62}, {"nucleus": "¹⁷O", "count": 1, "place_Å": "-1.59 2.41 -4.05", "from_the_nearest_atom_with_the_most_spin_Å": 2.23, "neighbours": "4 Al at 1.85 to 1.98 Å", "spin_on_each_atom": {"HSE06": 0.033, "DD-PBE0": 0.031, "r²SCAN": 0.037, "PBEsol": 0.042}, "spin_in_its_sphere_in_HSE06": {"s": 0.003, "p": 0.027}, "isotropic_a_MHz": {"HSE06": -22.2, "DD-PBE0": -22.3, "r²SCAN": -24.8, "PBEsol": -22.6}, "core's_part_of_a_in_HSE06_MHz": 4.48, "axial_b_MHz": {"HSE06": -6.09, "DD-PBE0": -5.84, "r²SCAN": -6.78, "PBEsol": -7.2}, "principal_values_in_HSE06_MHz": [-34.4, -16.2, -16.1], "axis_of_b_in_HSE06": "0.02 0.72 -0.69", "quadrupole_coupling_eQVzz/h_MHz": {"HSE06": 2.13, "DD-PBE0": 2.16, "r²SCAN": 2.02, "PBEsol": 1.9}, "η_in_HSE06": 0.7}, {"nucleus": "²⁷Al", "count": 1, "place_Å": "0.08 -0.50 -2.53", "from_the_nearest_atom_with_the_most_spin_Å": 2.0, "neighbours": "7 O at 1.85 to 2.13 Å", "spin_on_each_atom": {"HSE06": -0.007, "DD-PBE0": -0.008, "r²SCAN": -0.006, "PBEsol": -0.004}, "spin_in_its_sphere_in_HSE06": {"s": -0.003, "p": -0.003, "d": -0.001}, "isotropic_a_MHz": {"HSE06": -28.2, "DD-PBE0": -30.8, "r²SCAN": -23.9, "PBEsol": -20.5}, "axial_b_MHz": {"HSE06": -0.83, "DD-PBE0": -0.76, "r²SCAN": -0.85, "PBEsol": -1.05}, "principal_values_in_HSE06_MHz": [-29.9, -28.1, -26.8], "quadrupole_coupling_eQVzz/h_MHz": {"HSE06": 2.98, "DD-PBE0": 3.05, "r²SCAN": 2.83, "PBEsol": 2.75}, "η_in_HSE06": 0.45}, {"nucleus": "¹⁷O", "count": 1, "place_Å": "1.31 1.17 0.57", "from_the_nearest_atom_with_the_most_spin_Å": 3.86, "neighbours": "3 Al at 1.79 to 1.90 Å and 1 Y at 2.11 Å", "spin_on_each_atom": {"HSE06": 0.029, "DD-PBE0": 0.026, "r²SCAN": 0.034, "PBEsol": 0.04}, "spin_in_its_sphere_in_HSE06": {"s": 0.001, "p": 0.025}, "isotropic_a_MHz": {"HSE06": -11.3, "DD-PBE0": -11.5, "r²SCAN": -13.1, "PBEsol": -10.2}, "core's_part_of_a_in_HSE06_MHz": 4.2, "axial_b_MHz": {"HSE06": -5.63, "DD-PBE0": -5.26, "r²SCAN": -6.52, "PBEsol": -7.27}, "principal_values_in_HSE06_MHz": [-22.6, -5.71, -5.7], "axis_of_b_in_HSE06": "0.48 0.45 0.75", "quadrupole_coupling_eQVzz/h_MHz": {"HSE06": 3.31, "DD-PBE0": 3.39, "r²SCAN": 3.24, "PBEsol": 2.99}, "η_in_HSE06": 0.26}, {"nucleus": "²⁷Al", "count": 1, "place_Å": "-2.38 0.83 -0.95", "from_the_nearest_atom_with_the_most_spin_Å": 1.84, "neighbours": "6 O at 1.84 to 2.02 Å", "spin_on_each_atom": {"HSE06": -0.008, "DD-PBE0": -0.009, "r²SCAN": -0.007, "PBEsol": -0.004}, "spin_in_its_sphere_in_HSE06": {"s": -0.002, "p": -0.004, "d": -0.001}, "isotropic_a_MHz": {"HSE06": -17.6, "DD-PBE0": -19.2, "r²SCAN": -15.0, "PBEsol": -12.4}, "axial_b_MHz": {"HSE06": 1.02, "DD-PBE0": 1.0, "r²SCAN": 0.94, "PBEsol": 1.08}, "principal_values_in_HSE06_MHz": [-18.7, -18.5, -15.5], "axis_of_b_in_HSE06": "-0.63 -0.13 0.77", "quadrupole_coupling_eQVzz/h_MHz": {"HSE06": -5.17, "DD-PBE0": -5.2, "r²SCAN": -5.01, "PBEsol": -5.06}, "η_in_HSE06": 0.88}, {"nucleus": "²⁷Al", "count": 1, "place_Å": "0.03 2.23 -3.14", "from_the_nearest_atom_with_the_most_spin_Å": 1.9, "neighbours": "6 O at 1.84 to 2.04 Å", "spin_on_each_atom": {"HSE06": -0.005, "DD-PBE0": -0.005, "r²SCAN": -0.005, "PBEsol": -0.004}, "spin_in_its_sphere_in_HSE06": {"s": -0.001, "p": -0.003, "d": -0.001}, "isotropic_a_MHz": {"HSE06": -11.8, "DD-PBE0": -12.3, "r²SCAN": -12.1, "PBEsol": -11.3}, "axial_b_MHz": {"HSE06": 0.75, "DD-PBE0": 0.73, "r²SCAN": 0.67, "PBEsol": 0.73}, "principal_values_in_HSE06_MHz": [-12.8, -12.3, -10.3], "axis_of_b_in_HSE06": "0.58 0.69 -0.44", "quadrupole_coupling_eQVzz/h_MHz": {"HSE06": 5.2, "DD-PBE0": 5.24, "r²SCAN": 5.0, "PBEsol": 5.06}, "η_in_HSE06": 0.87}], "agreement_between_methods": {"about": "Each is against HSE06. The overlap is 1 − Σ|s − s′|/Σ(|s| + |s′|) over all atoms, and is 1 where their spins are the same. The counts and the mean are over the shells above that have a principal value of 5 MHz or more in HSE06, and the mean is of the changes' sizes, in the principal value whose axis lies nearest to that of HSE06's largest.", "DD-PBE0": {"overlap_of_the_atoms'_spins": 0.99, "shells_with_the_same_sign_of_a": "8 of 8", "same_strongest_shell": true, "mean_change_in_the_largest_principal_value_percent": 4}, "r²SCAN": {"overlap_of_the_atoms'_spins": 0.98, "shells_with_the_same_sign_of_a": "8 of 8", "same_strongest_shell": true, "mean_change_in_the_largest_principal_value_percent": 9}, "PBEsol": {"overlap_of_the_atoms'_spins": 0.95, "shells_with_the_same_sign_of_a": "8 of 8", "same_strongest_shell": true, "mean_change_in_the_largest_principal_value_percent": 12}}, "host_crystal": {"space_group": "R-3c", "primitive_cell_Å": ["-4.7596 0.0000 0.0000", "2.3798 -4.1219 0.0000", "-2.3798 1.3740 4.3321"], "supercell_matrix": [[-2, -3, -1], [0, 2, -1], [3, 0, -1]], "nearest_image_Å": 12.7}, "run_times": ["a rough start in PBEsol or PBEsol+U, an HSE06 relaxation, and the couplings in HSE06 and then in the three other methods, in VASP (191 atoms): 6,375 s on 16 vCPUs (AMD EPYC)."]}